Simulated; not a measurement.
{"what": "The least recoil energy that knocks F off a surface, as in sputtering and in the ion step of plasma atomic layer etching", "surface": "bare TiN(100), then modified (N replaced by 3 F: 6 in the cell, or 8.4 per nm²)", "kick": "It's given to the F atom, along the outward normal.", "series": "Other records change the material, its ending, the modifier, its coverage, the kicked atoms or the angle.", "method": "Born–Oppenheimer molecular dynamics in plane-wave PAW DFT, with r²SCAN in VASP, a cutoff of 400 eV and no dipole correction. It has a shifted 2×2 mesh, Gaussian smearing of 0.2 eV, whose free energy it follows, and the PAW files F, N and Ti_pv.", "search": "The kicked atoms are given one common velocity, and the rest start still, at 0 K. Velocity Verlet moves them on VASP's forces, with no thermostat and a time step that keeps each move under about 0.1 Å. As bonds stretch, the electrons are solved again from spin-polarised starts, and a lower state is taken. A trial near the threshold then goes back to about where that state became the lower. The energy that it still gains is added to the outward motion of the kicked atoms and their ligands. A trial ends once the leading atom has turned back, or has come clear, with whatever it carries, by 2.5 Å more than the covalent radii's sum and at least 4 Å, or by 0.8 Å less once it's over the whole slab and pulled by under 0.2 eV/Å. One that does neither in 1.6 ps or 700 steps, or that nears the slab's next image, counts as not leaving. One that is clear counts as leaving if it has energy to spare. That is its kinetic energy along the normal, less the binding that remains and the numerical drift of the total energy, of which a hot molecule, or one with atoms that weren't kicked, is charged only its rise's share. The binding comes from the slab and the fragment calculated apart, each neutral and as it stands. Kicks are tried until one that takes it off and one that doesn't lie within 6%. That assumes that a stronger kick never does less, which can fail where the atom runs into others or can take them with it. Where that seemed likely, a weaker kick was tried too.", "limits": "This is one site and one direction, and counts only the first flight. What leaves is taken to be neutral, and the electrons stay in their lowest state that was found. Their total spin is free to change, which a real flight may be too quick for, and would then cost more. There are no vibrations, which would spread the threshold, and no spin–orbit coupling, which would lower it for a heavy open-shell atom. It isn't the ion energy at which sputtering begins, since an ion passes on only part of its energy, and that has to be turned outwards.", "check_against_measurements": "Three thresholds in r²SCAN were checked against electron-beam damage. A threshold's largest part is the energy to free an atom, which was checked by 24 elements' cohesive energies, without zero-point or spin–orbit terms. In r²SCAN those are a mean of 0.36 eV (6%) off, and the differences between elements 0.51 eV (25%), of which 94% have the right sign. The three thresholds meet the marks that were set beforehand, and those differences miss theirs, of 20%. Neither check has a surface of this sort, so it's unchecked.", "slab": "Ti₃₂F₁₈N₂₆, over 71 Å². The slab was cut from the bulk crystal, with 4 atomic layers. The lowest 2 are held at the bulk's places. The modified layer is the lowest, in r²SCAN+rVV10 in our DFT code, of those that learned potentials proposed after 17,645 trial structures. A plasma leaves a layer that is less ordered, and often thicker. Its lattice is r²SCAN+rVV10's, from our DFT code. Its free atoms were relaxed in r²SCAN in VASP, to a largest force of 0.04 eV/Å.", "threshold_in_r²SCAN": {"eV": 7.39, "between_eV": [7.13, 7.522], "found": "where the spare energy vanishes, by interpolation", "the_F_leaves_just_above_it_as": "F", "ratio_to_the_frozen_removal_energy": 1.17}, "doubts": ["Some of these results are doubtful; see the notes after them."], "the_kicked_atoms": {"about": "In r²SCAN, before the kick. Bonds are judged by distance, up to 1.25 times the covalent radii's sum, but none is counted between a compound's cations, and only one for an H on a non-metal. Bader's charges scatter by about 0.1 e between like atoms.", "kicked_mass_Da": 19.0, "depth_of_the_F_under_the_highest_atom_Å": 0.0, "bonds_to_the_rest_Å": {"F–Ti": [1.78]}, "Bader_charges_e": {"the_kicked_F": -0.63, "mean_of_the_atoms_that_hold_it": {"Ti": 2.08}}, "the_slab's_moment_μB": 0.21}, "frozen_removal_energy": {"about": "The energy to take the kicked atoms far away with every atom frozen, theirs and the slab's, as single points on the r²SCAN structure. The slab and the free atoms are each neutral, and each the lowest that a few starting spins led to. The other methods start from r²SCAN's electronic states, and only rVV10 has long-range dispersion. Nothing relaxes, so it's more than a desorption energy.", "eV": {"r²SCAN": 6.29, "r²SCAN+rVV10": 6.33, "PBEsol": 6.75, "RPBE": 6.18}, "the_methods": "agree that it costs energy", "spread_eV": 0.58, "spread_%_of_r²SCAN's": 9.2, "moments_in_r²SCAN_μB": {"free F": 1, "the slab that is left": 2.58}, "note": "The slab that is left has 2.0 μB in PBEsol and 2.2 μB in RPBE."}, "trials_in_r²SCAN": [{"kick_eV": 7.13, "outcome": "F comes clear, but would fall back", "after_fs": 57, "steps_calculated": 36, "highest_rise_Å": 3.1, "kinetic_energy_along_the_normal_eV": 1.33, "binding_that_remains_eV": 1.7, "spare_eV": -0.32, "gained_by_changes_of_spin_state_eV": 0.03, "drift_of_the_total_energy_%_of_the_kick": -0.8}, {"kick_eV": 7.522, "outcome": "F leaves", "after_fs": 53, "steps_calculated": 36, "highest_rise_Å": 3.13, "kinetic_energy_along_the_normal_eV": 1.89, "binding_that_remains_eV": 1.66, "spare_eV": 0.17, "drift_of_the_total_energy_%_of_the_kick": 0.8}, {"kick_eV": 9.341, "outcome": "F leaves", "after_fs": 49, "steps_calculated": 40, "highest_rise_Å": 3.54, "kinetic_energy_along_the_normal_eV": 3.75, "binding_that_remains_eV": 1.51, "spare_eV": 2.31, "drift_of_the_total_energy_%_of_the_kick": -0.8}], "the_slowest_flight_that_left": {"about": "In r²SCAN, after the kick of 7.522 eV. The rise, the kinetic energy and the pull are along the normal, for the centre of mass of the kicked atoms with any ligands that hung on them, less any that have broken away. Their moment is that within the PAW spheres, which hold only part of it.", "columns": ["fs", "rise_Å", "kinetic_energy_eV", "the_cell's_potential_energy_eV", "pull_back_eV_per_Å", "moment_μB"], "rows": [[6.35, 0.54, 6.26, 1.23, 3.33, 0.03], [13.54, 1.07, 4.59, 2.71, 2.79, 0.06], [20.4, 1.5, 3.52, 3.6, 2.05, 0.14], [29.74, 2.02, 2.68, 4.38, 1.28, 0.25], [40.13, 2.54, 2.2, 4.89, 0.57, 0.31], [51.31, 3.05, 1.91, 5.16, 0.43, 0.37]], "hardest_pull_eV_per_Å": 3.36, "at_a_rise_of_Å": 0.63, "as_F_comes_clear": {"angle_from_the_normal_deg": 19, "kinetic_energy_of_its_sideways_motion_eV": 0.23, "kinetic_energy_of_the_slab_eV": 0.27, "largest_move_of_an_atom_of_the_slab_Å": 0.36}}, "least_energy_of_a_particle_that_could_give_the_kick": {"about": "By the kinematics of one elastic head-on collision, from the r²SCAN threshold. They hold only for one direct hit from behind the atom, as by an electron that has crossed a thin foil, and aren't thresholds for a plasma's ions.", "an_ion_eV": {"He": 12.8, "Ne": 7.39, "Ar": 8.45, "Kr": 12.3, "Xe": 16.7}, "an_electron_keV": 60.4}, "tests_of_the_method": {"The frozen removal energy in r²SCAN on a shifted 4×4 mesh": {"eV": 6.29, "difference_eV": -0.01, "difference_%": -0.1}}, "structure": {"about": "In Å, with atoms counted from 0.", "cell": [[8.449, 0.0, 0.0], [0.0, 8.449, 0.0], [0.0, 0.0, 25.0]], "symbols": ["Ti", "Ti", "Ti", "Ti", "Ti", "Ti", "Ti", "Ti", "N", "N", "N", "N", "N", "N", "N", "N", "Ti", "Ti", "Ti", "Ti", "Ti", "Ti", "Ti", "Ti", "N", "N", "N", "N", "N", "N", "N", "N", "Ti", "Ti", "Ti", "Ti", "Ti", "Ti", "Ti", "N", "N", "N", "N", "N", "N", "Ti", "Ti", "Ti", "N", "N", "F", "F", "F", "F", "F", "F", "F", "Ti", "N", "Ti", "Ti", "Ti", "Ti", "Ti", "N", "F", "F", "F", "F", "F", "F", "F", "F", "F", "F", "F"], "positions": [[2.112, 4.224, 2.0], [4.224, 6.336, 2.0], [2.112, 0.0, 2.0], [4.224, 2.112, 2.0], [6.336, 4.224, 2.0], [0.0, 6.336, 2.0], [6.336, 0.0, 2.0], [0.0, 2.112, 2.0], [4.224, 4.224, 2.0], [6.336, 6.336, 2.0], [4.224, 0.0, 2.0], [6.336, 2.112, 2.0], [0.0, 4.224, 2.0], [2.112, 6.336, 2.0], [0.0, 0.0, 2.0], [2.112, 2.112, 2.0], [4.224, 4.224, 4.112], [6.336, 6.336, 4.112], [4.224, 0.0, 4.112], [6.336, 2.112, 4.112], [0.0, 4.224, 4.112], [2.112, 6.336, 4.112], [0.0, 0.0, 4.112], [2.112, 2.112, 4.112], [6.336, 4.224, 4.112], [0.0, 6.336, 4.112], [6.336, 0.0, 4.112], [0.0, 2.112, 4.112], [2.112, 4.224, 4.112], [4.224, 6.336, 4.112], [2.112, 0.0, 4.112], [4.224, 2.112, 4.112], [6.333, 4.219, 6.134], [-0.078, 6.411, 6.173], [6.343, 0.001, 6.228], [-0.068, 2.046, 6.291], [4.299, 6.418, 6.166], [2.106, -0.004, 6.165], [4.287, 2.022, 6.157], [-0.027, 4.234, 6.351], [0.002, -0.004, 6.219], [2.111, 2.093, 6.335], [4.228, 4.222, 6.278], [6.334, 6.34, 6.218], [4.231, -0.002, 6.222], [2.117, 6.214, 8.396], [4.33, -6.324, 11.618], [7.48, 1.037, 9.635], [0.034, 2.165, 8.48], [6.326, 2.109, 6.213], [8.025, 2.165, 11.243], [6.497, 0.057, 8.27], [5.72, -6.986, 10.312], [-2.201, 4.205, 8.198], [4.179, 2.166, 8.254], [5.856, 3.002, 12.468], [7.313, 4.944, 13.51], [2.108, 4.239, 6.471], [2.113, 6.36, 6.324], [0.042, 4.16, 8.41], [2.415, 4.314, 10.756], [2.03, 2.192, 8.392], [4.11, 4.225, 8.293], [7.558, 3.913, 12.074], [2.064, 4.194, 8.649], [2.407, 6.264, 10.403], [2.154, -0.014, 8.282], [8.466, -0.307, 10.242], [-0.76, 4.586, 10.233], [0.074, 6.312, 8.297], [9.424, 4.559, 12.011], [11.047, 2.114, 10.424], [4.189, 6.279, 8.324], [4.42, -4.505, 10.285], [4.028, -7.822, 12.506], [3.232, 3.566, 12.411]], "held_atoms": [0, 1, 2, 3, 4, 5, 6, 7, 8, 9, 10, 11, 12, 13, 14, 15, 16, 17, 18, 19, 20, 21, 22, 23, 24, 25, 26, 27, 28, 29, 30, 31], "kicked_atoms": [56], "direction_of_the_kick": [0, 0, 1], "moves_of_over_0.2_Å_by_the_end_of_the_trial_at_7.522_eV": {"F 56": [0.16, -0.6, 3.13], "Ti 63": [0.01, 0.08, 0.35]}}, "notes_on_the_results": {"doubts": ["At 7.13 eV much binding remained where the trajectory stopped, 1.70 eV (24% of the kick). That usually means that the fragment still shares charge with the slab, which r²SCAN exaggerates. Any further loss to the slab is neglected.", "At 7.522 eV much binding remained where the trajectory stopped, 1.66 eV (22% of the kick). That usually means that the fragment still shares charge with the slab, which r²SCAN exaggerates. Any further loss to the slab is neglected."]}, "run_times": ["r²SCAN relaxation in VASP, 3 runs (76 atoms): 2,087 to 3,784 s each on 32 vCPUs (AMD EPYC, Intel Xeon).", "single point in VASP (r²SCAN), 7 runs (75 to 76 atoms): 674 to 6,486 s each on 32 vCPUs (AMD EPYC).", "single points of a free atom or molecule in VASP, in several spin states (r²SCAN) (1 atoms): 45 s on 16 vCPUs (AMD EPYC).", "a leg of a r²SCAN trajectory in VASP, 9 runs (76 atoms): 2,915 to 7,564 s each on 32 vCPUs (AMD EPYC, Intel Xeon).", "single points in VASP (r²SCAN, r²SCAN+rVV10, PBEsol, RPBE), 2 runs (75 to 76 atoms): 1,052 to 1,958 s each on 32 vCPUs (Intel Xeon).", "single points of a free atom or molecule in VASP, in several spin states (r²SCAN, r²SCAN+rVV10, PBEsol, RPBE) (1 atoms): 59 s on 16 vCPUs (AMD EPYC).", "r²SCAN single point in VASP, with Bader's charges by critic2 (76 atoms): 1,210 s on 32 vCPUs (AMD EPYC)."]}